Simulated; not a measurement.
{"formula": "K5Pb2F13", "space_group": "C2/m", "property": "electric field gradients and quadrupole couplings", "method": {"name": "r²SCAN", "program": "dft", "known_error": "In our tests on 74 crystals, 83 quadrupole couplings of various elements lay typically 10% from the measured ones, and within 25% four times in five, though small ones can be far off."}, "notes": ["The gradients are for atoms at rest. Vzz is the tensor's principal value of largest size. A coupling is the size of eQVzz/h, for the isotope's tabulated quadrupole moment Q (Stone, IAEA, INDC(NDS)-0833, 2021). A site's number counts its element's sites in the structure's order.", "Spin–orbit coupling is left out, which can move the gradients at and beside Pb. In our tests it moved some heavy elements' by next to nothing, and Bi's in Bi₂Se₃ by over half.", "We haven't compared a gradient at Pb with measurement, so the known error doesn't cover it.", "The remaining notes are on the crystal's structure and ground state.", "The gap of a halide in r²SCAN is typically 25 to 35% too narrow, by our tests."], "values": {"sites": {"K1": {"Vzz_1e21_V_per_m2": 2.72, "asymmetry": 0.24, "Vzz_axis": "at 76° to its shortest bond (to F)", "isotope": "39K", "quadrupole_coupling_size_MHz": 3.97, "highest_NQR_line_MHz": 2.0}, "K2": {"Vzz_1e21_V_per_m2": 2.04, "asymmetry": 0.46, "Vzz_axis": "at 75° to its shortest bond (to F)", "isotope": "39K", "quadrupole_coupling_size_MHz": 2.97, "highest_NQR_line_MHz": 1.54}, "K3": {"Vzz_1e21_V_per_m2": -0.67, "asymmetry": 0.63, "Vzz_axis": "at 43° to its shortest bond (to F)", "isotope": "39K", "quadrupole_coupling_size_MHz": 0.974, "highest_NQR_line_MHz": 0.518}, "Pb": {"Vzz_1e21_V_per_m2": 10.2, "asymmetry": 0.49}, "F1": {"Vzz_1e21_V_per_m2": 16.0, "asymmetry": 0.1}, "F2": {"Vzz_1e21_V_per_m2": 13.1, "asymmetry": 0.13}, "F3": {"Vzz_1e21_V_per_m2": 12.2, "asymmetry": 0.11}, "F4": {"Vzz_1e21_V_per_m2": 12.5, "asymmetry": 0.17}}}, "structure": {"cell": {"a": 12.596, "b": 6.111, "c": 9.145, "beta": 96.8}, "sites": [["K", "2a", 0, 0, 0], ["K", "4i", 0.1527, 0, 0.4291], ["K", "4i", 0.2802, 0, 0.8458], ["Pb", "4i", 0.4255, 0, 0.2629], ["F", "2d", 0, 0.5, 0.5], ["F", "8j", 0.0515, 0.2767, 0.2499], ["F", "8j", 0.1347, 0.2898, 0.9148], ["F", "8j", 0.1762, 0.2797, 0.6415]], "relaxed_in": "r²SCAN", "starting_structure": "a guess, made by putting other elements into another crystal's structure, and relaxing or resizing it with learned potentials"}, "ground_state": {"method": "r²SCAN", "program": "dft", "energy_above_hull_meV_per_atom": 1, "magnetic_order": "none"}, "run_times": {"this_property": ["r²SCAN single point with electric field gradients (20 atoms, 108 k-points): 14 s on 16 vCPUs (Intel Xeon)."]}}